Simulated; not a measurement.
{"what": "The least recoil energy that knocks F off a surface, as in sputtering and in the ion step of plasma atomic layer etching", "surface": "bare Ge(100), with buckled dimers (p(2×2)), then modified (added HF: 2 in the cell, or 1.6 per nm²)", "kick": "It's given to the F atom, along the outward normal.", "series": "Other records change the material, its ending, the modifier, its coverage, the kicked atoms or the angle.", "method": "Born–Oppenheimer molecular dynamics in plane-wave PAW DFT, with r²SCAN in VASP, a cutoff of 400 eV and no dipole correction. It has a shifted 2×2 mesh, Gaussian smearing of 0.08 eV, whose free energy it follows, and the PAW files F, Ge and H.", "search": "The kicked atoms are given one common velocity, and the rest start still, at 0 K. Velocity Verlet moves them on VASP's forces, with no thermostat and a time step that keeps each move under about 0.1 Å. As bonds stretch, the electrons are solved again from spin-polarised starts, and a lower state is taken. A trial near the threshold then goes back to about where that state became the lower. The energy that it still gains is added to the outward motion of the kicked atoms and their ligands. A trial ends once the leading atom has turned back, or has come clear, with whatever it carries, by 2.5 Å more than the covalent radii's sum and at least 4 Å, or by 0.8 Å less once it's over the whole slab and pulled by under 0.2 eV/Å. One that does neither in 1.6 ps or 700 steps, or that nears the slab's next image, counts as not leaving. One that is clear counts as leaving if it has energy to spare. That is its kinetic energy along the normal, less the binding that remains and the numerical drift of the total energy, of which a hot molecule, or one with atoms that weren't kicked, is charged only its rise's share. The binding comes from the slab and the fragment calculated apart, each neutral and as it stands. Kicks are tried until one that takes it off and one that doesn't lie within 6%. That assumes that a stronger kick never does less, which can fail where the atom runs into others or can take them with it. Where that seemed likely, a weaker kick was tried too.", "limits": "This is one site and one direction, and counts only the first flight. What leaves is taken to be neutral, and the electrons stay in their lowest state that was found. Their total spin is free to change, which a real flight may be too quick for, and would then cost more. There are no vibrations, which would spread the threshold, and no spin–orbit coupling, which would lower it for a heavy open-shell atom. It isn't the ion energy at which sputtering begins, since an ion passes on only part of its energy, and that has to be turned outwards.", "check_against_measurements": "Three thresholds in r²SCAN were checked against electron-beam damage. A threshold's largest part is the energy to free an atom, which was checked by 24 elements' cohesive energies, without zero-point or spin–orbit terms. In r²SCAN those are a mean of 0.36 eV (6%) off, and the differences between elements 0.51 eV (25%), of which 94% have the right sign. The three thresholds meet the marks that were set beforehand, but those differences miss theirs, of 20%, so a comparison between elemental solids is rough. Its bonds to other elements weren't checked.", "slab": "F₂Ge₅₆H₁₈, over 128 Å². The slab was cut from the bulk crystal, with 7 atomic layers and an H-capped back. The lowest 2 layers and their H are held. Of the surface before its modification: The p(2×2) buckling stands in for the real face's closely related c(4×2). The modified layer is the lowest, in r²SCAN+rVV10 in our DFT code, of those that learned potentials proposed after 5,305 trial structures. A plasma leaves a layer that is less ordered, and often thicker. Its lattice is r²SCAN+rVV10's, from our DFT code. Its free atoms were relaxed in r²SCAN in VASP, to a largest force of 0.03 eV/Å.", "threshold_in_r²SCAN": {"eV": 5.11, "between_eV": [4.955, 5.227], "found": "where the spare energy vanishes, by interpolation", "the_F_leaves_just_above_it_as": "F", "ratio_to_the_frozen_removal_energy": 1.05}, "the_kicked_atoms": {"about": "In r²SCAN, before the kick. Bonds are judged by distance, up to 1.25 times the covalent radii's sum, but none is counted between a compound's cations, and only one for an H on a non-metal. Bader's charges scatter by about 0.1 e between like atoms, and divide a bond between the host's own atoms unreliably.", "kicked_mass_Da": 19.0, "depth_of_the_F_under_the_highest_atom_Å": 0.0, "bonds_to_the_rest_Å": {"F–Ge": [1.78]}, "Bader_charges_e": {"the_kicked_F": -0.68, "mean_of_the_atoms_that_hold_it": {"Ge": 0.63}}, "the_slab's_gap_on_these_k_points_eV": 0.79}, "frozen_removal_energy": {"about": "The energy to take the kicked atoms far away with every atom frozen, theirs and the slab's, as single points on the r²SCAN structure. The slab and the free atoms are each neutral, and each the lowest that a few starting spins led to. The other methods start from r²SCAN's electronic states, and only rVV10 has long-range dispersion. Nothing relaxes, so it's more than a desorption energy.", "eV": {"r²SCAN": 4.86, "r²SCAN+rVV10": 4.89, "PBEsol": 5.22, "RPBE": 4.67, "HSE06": 4.72}, "the_methods": "agree that it costs energy", "spread_eV": 0.55, "spread_%_of_r²SCAN's": 11.3, "moments_in_r²SCAN_μB": {"free F": 1, "the slab that is left": 1.0}}, "trials_in_r²SCAN": [{"kick_eV": 4.955, "outcome": "F comes clear, but would fall back", "after_fs": 77, "steps_calculated": 56, "highest_rise_Å": 2.89, "kinetic_energy_along_the_normal_eV": 0.54, "binding_that_remains_eV": 0.68, "spare_eV": -0.18, "gained_by_changes_of_spin_state_eV": 0.02, "drift_of_the_total_energy_%_of_the_kick": 0.6}, {"kick_eV": 5.227, "outcome": "F leaves", "after_fs": 69, "steps_calculated": 51, "highest_rise_Å": 2.93, "kinetic_energy_along_the_normal_eV": 0.85, "binding_that_remains_eV": 0.67, "spare_eV": 0.13, "gained_by_changes_of_spin_state_eV": 0.02, "drift_of_the_total_energy_%_of_the_kick": 0.9}, {"kick_eV": 7.097, "outcome": "F leaves", "after_fs": 44, "steps_calculated": 34, "highest_rise_Å": 2.78, "kinetic_energy_along_the_normal_eV": 2.84, "binding_that_remains_eV": 0.68, "spare_eV": 2.1, "gained_by_changes_of_spin_state_eV": 0.03, "drift_of_the_total_energy_%_of_the_kick": 0.7}], "the_slowest_flight_that_left": {"about": "In r²SCAN, after the kick of 5.227 eV. The rise, the kinetic energy and the pull are along the normal, for the centre of mass of the kicked atoms with any ligands that hung on them, less any that have broken away. Their moment is that within the PAW spheres, which hold only part of it.", "columns": ["fs", "rise_Å", "kinetic_energy_eV", "the_cell's_potential_energy_eV", "pull_back_eV_per_Å", "moment_μB"], "rows": [[7.75, 0.53, 3.93, 1.3, 3.08, 0.0], [16.65, 1.04, 2.54, 2.61, 2.29, 0.0], [27.15, 1.52, 1.68, 3.41, 1.28, 0.34], [40.65, 2.03, 1.2, 3.89, 0.65, 0.46], [55.65, 2.52, 0.96, 4.15, 0.38, 0.51]], "hardest_pull_eV_per_Å": 3.15, "at_a_rise_of_Å": 0.45, "as_F_comes_clear": {"angle_from_the_normal_deg": 14, "kinetic_energy_of_its_sideways_motion_eV": 0.05, "kinetic_energy_of_the_slab_eV": 0.11, "largest_move_of_an_atom_of_the_slab_Å": 0.32}}, "least_energy_of_a_particle_that_could_give_the_kick": {"about": "By the kinematics of one elastic head-on collision, from the r²SCAN threshold. They hold only for one direct hit from behind the atom, as by an electron that has crossed a thin foil, and aren't thresholds for a plasma's ions.", "an_ion_eV": {"He": 8.89, "Ne": 5.12, "Ar": 5.85, "Kr": 8.48, "Xe": 11.6}, "an_electron_keV": 42.5}, "tests_of_the_method": {"The frozen removal energy in r²SCAN on a Γ-centred 3×3 mesh": {"eV": 4.86, "difference_eV": 0.0, "difference_%": 0.0}}, "structure": {"about": "In Å, with atoms counted from 0.", "cell": [[11.313, 0.0, 0.0], [0.0, 11.313, 0.0], [0.0, 0.0, 24.8]], "symbols": ["Ge", "Ge", "Ge", "Ge", "Ge", "Ge", "Ge", "Ge", "Ge", "Ge", "Ge", "Ge", "Ge", "Ge", "Ge", "Ge", "H", "H", "H", "H", "H", "H", "H", "H", "H", "H", "H", "H", "H", "H", "H", "H", "Ge", "Ge", "Ge", "Ge", "Ge", "Ge", "Ge", "Ge", "Ge", "Ge", "Ge", "Ge", "Ge", "Ge", "Ge", "Ge", "Ge", "Ge", "Ge", "Ge", "Ge", "Ge", "Ge", "Ge", "Ge", "Ge", "Ge", "Ge", "Ge", "Ge", "Ge", "Ge", "Ge", "Ge", "Ge", "Ge", "Ge", "Ge", "Ge", "Ge", "H", "F", "H", "F"], "positions": [[8.485, 5.657, 2.938], [0.0, 8.485, 2.938], [8.485, 0.0, 2.938], [0.0, 2.828, 2.938], [2.828, 5.657, 2.938], [5.657, 8.485, 2.938], [2.828, 0.0, 2.938], [5.657, 2.828, 2.938], [9.899, 4.243, 4.352], [1.414, 7.071, 4.352], [9.899, 9.899, 4.352], [1.414, 1.414, 4.352], [4.243, 4.243, 4.352], [7.071, 7.071, 4.352], [4.243, 9.899, 4.352], [7.071, 1.414, 4.352], [7.63, 4.815, 2.007], [9.34, 6.498, 2.007], [0.842, 9.34, 2.007], [10.472, 7.63, 2.007], [7.648, 10.459, 2.0], [9.322, 0.855, 2.0], [10.459, 1.992, 2.0], [0.855, 3.665, 2.0], [1.992, 4.802, 2.0], [3.665, 6.511, 2.0], [4.802, 7.648, 2.0], [6.511, 9.322, 2.0], [1.974, 10.472, 2.007], [3.683, 0.842, 2.007], [4.815, 1.974, 2.007], [6.498, 3.683, 2.007], [0.01, 5.643, 5.765], [2.858, 8.46, 5.764], [11.296, 0.017, 5.767], [2.799, 2.853, 5.764], [5.647, 5.67, 5.765], [8.45, 8.521, 5.767], [5.675, 11.296, 5.767], [8.52, 2.793, 5.767], [1.394, 4.24, 7.257], [4.263, 7.074, 7.257], [1.424, 9.895, 7.101], [4.233, 1.419, 7.101], [7.081, 4.227, 7.102], [9.889, 7.087, 7.102], [7.072, 9.921, 7.279], [9.899, 1.393, 7.279], [2.828, 5.657, 8.687], [5.67, 8.478, 8.735], [2.829, 0.0, 8.484], [5.682, 2.804, 8.482], [8.485, 5.657, 8.502], [11.288, 8.51, 8.481], [8.485, 0.0, 8.773], [-0.013, 2.836, 8.735], [4.304, 4.191, 10.034], [7.239, 7.121, 10.11], [4.195, 9.979, 10.039], [7.065, 1.564, 10.085], [9.731, 4.192, 10.11], [1.351, 7.122, 10.032], [9.905, 9.75, 10.085], [1.462, 1.334, 10.039], [6.44, 4.964, 10.916], [8.909, 8.106, 11.726], [5.211, 0.504, 11.293], [8.061, 3.208, 11.726], [10.53, 6.349, 10.916], [2.244, 9.073, 11.239], [0.446, 10.81, 11.293], [3.413, 2.24, 11.24], [5.5, 0.149, 12.765], [3.022, 2.692, 12.915], [0.158, 11.165, 12.765], [2.634, 8.613, 12.912]], "held_atoms": [0, 1, 2, 3, 4, 5, 6, 7, 8, 9, 10, 11, 12, 13, 14, 15, 16, 17, 18, 19, 20, 21, 22, 23, 24, 25, 26, 27, 28, 29, 30, 31], "kicked_atoms": [73], "direction_of_the_kick": [0, 0, 1], "moves_of_over_0.2_Å_by_the_end_of_the_trial_at_5.227_eV": {"Ge 71": [-0.05, 0.06, 0.31], "F 73": [0.26, -0.32, 2.93]}}, "run_times": ["r²SCAN relaxation in VASP (76 atoms): 850 s on 32 vCPUs (AMD EPYC).", "single point in VASP (r²SCAN), 7 runs (75 to 76 atoms): 114 to 436 s each on 32 vCPUs (AMD EPYC, Intel Xeon).", "single points of a free atom or molecule in VASP, in several spin states (r²SCAN) (1 atoms): 45 s on 16 vCPUs (AMD EPYC).", "a leg of a r²SCAN trajectory in VASP, 8 runs (76 atoms): 1,333 to 4,818 s each on 32 vCPUs (AMD EPYC, Intel Xeon).", "single points in VASP (r²SCAN, r²SCAN+rVV10, PBEsol, RPBE), 2 runs (75 to 76 atoms): 120 to 477 s each on 32 vCPUs (AMD EPYC).", "single points of a free atom or molecule in VASP, in several spin states (r²SCAN, r²SCAN+rVV10, PBEsol, RPBE) (1 atoms): 59 s on 16 vCPUs (AMD EPYC).", "r²SCAN single point in VASP, with Bader's charges by critic2 (76 atoms): 98 s on 32 vCPUs (Intel Xeon).", "single points in VASP (r²SCAN, HSE06), 2 runs (75 to 76 atoms): 873 to 1,501 s each on 32 vCPUs (AMD EPYC, Intel Xeon).", "single points of a free atom or molecule in VASP, in several spin states (r²SCAN, HSE06) (1 atoms): 47 s on 16 vCPUs (AMD EPYC)."]}